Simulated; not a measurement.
{"formula": "Sm2Mn3Sb4S12", "space_group": "P-1", "property": "relaxed structure and ground state", "method": {"name": "optB86b-vdW", "program": "VASP 6.6.1", "in_general": "The crystal is relaxed with density functional theory in VASP, a plane-wave PAW code, using optB86b-vdW, a nonlocal van der Waals functional, with spin. DFT starts from a learned potential's guess (PET-MAD or PET-OMat) where that lies near the starting structure, and from the starting structure too where the guess goes far. A few collinear magnetic orders are tried wherever a moment survives, and the relaxation keeps the starting symmetry unless such an order lowers it. All this is at 0 K, for perfectly ordered crystals, without zero-point energy, spin–orbit coupling or a Hubbard U. VASP gives the energies, forces and stresses, and our own optimiser moves the atoms and the cell, with the stress corrected for the finite cutoff.", "caveats": ["Sm's empty 4f level may really lie below the conduction band, and narrow the gap.", "Holding 4f in the core can leave false steps in formation energy against La and Lu, which keep it in the valence. We haven't measured them in optB86b-vdW. A frozen 4f shell overstates the lanthanides' contraction. In our r²SCAN tests against measured cells, insulators' volumes were typically 2% too large with Pr or Nd and 1 to 2% too small with Dy to Tm, against 0.5% too large with Y, La or Lu.", "This functional's exchange is a GGA's, which makes a magnetic insulator's gap far too narrow, or closes it. In our test rev-vdW-DF2 gave NiCl₂ 1.0 eV, where HSE06 gave 4.2.", "Our PAW files hold the 4f electrons of Sm in the core, as those of a trivalent ion, so its 4f moments and levels are left out unless a method treats that shell by name."]}, "notes": ["Sm is calculated as trivalent, with its 4f electrons held in the core, so their moment and levels are left out.", "This functional's exchange is a GGA's, which makes a magnetic insulator's gap far too narrow, or closes it. In our test rev-vdW-DF2 gave NiCl₂ 1.0 eV, where HSE06 gave 4.2."], "structure": {"cell": {"a": 3.855, "b": 10.066, "c": 11.964, "alpha": 93.09, "beta": 98.68, "gamma": 100.76}, "sites": [["Sm", "2i", 0.1104, 0.3426, 0.8616], ["Mn", "1a", 0, 0, 0], ["Mn", "2i", 0.2375, 0.9913, 0.3846], ["Sb", "2i", 0.2804, 0.7356, 0.8145], ["Sb", "2i", 0.4747, 0.3374, 0.5459], ["S", "2i", 0.079, 0.4759, 0.6508], ["S", "2i", 0.1354, 0.0789, 0.1982], ["S", "2i", 0.1822, 0.862, 0.5481], ["S", "2i", 0.2686, 0.4429, 0.1023], ["S", "2i", 0.4185, 0.8208, 0.024], ["S", "2i", 0.472, 0.1953, 0.7101]], "relaxed_in": "optB86b-vdW", "starting_structure": "a measured one from the Crystallography Open Database", "before_relaxation": {"space_group": "C2/m", "cell": {"a": 19.878, "b": 3.903, "c": 14.875, "beta": 126.63}, "sites": [["Sm", "4i", 0.24, 0, 0.1333], ["Mn", "2a", 0, 0, 0], ["Mn", "4i", 0.1987, 0, 0.3779], ["Sb", "4i", 0.1056, 0, 0.551], ["Sb", "4i", 0.4627, 0, 0.1893], ["S", "4i", 0.0561, 0, 0.1966], ["S", "4i", 0.1702, 0, 0.8946], ["S", "4i", 0.2549, 0, 0.7081], ["S", "4i", 0.348, 0, 0.5503], ["S", "4i", 0.3959, 0, 0.9754], ["S", "4i", 0.4107, 0, 0.346]]}}, "values": {"volume_Å3_per_atom": 21.39, "density_g_per_cm3": 4.94, "formation_energy_eV_per_atom": -0.858, "band_gap_eV": 0.72, "least_direct_gap_eV": 0.89, "magnetic_order_without_4f_moments": "antiferromagnetic", "net_spin_moment_without_4f_moments_μB_per_formula_unit": 0.0, "largest_atomic_spin_moment_without_4f_moments_μB": 4.02}, "measured": ["Measured at an unlisted temperature, in space group C2/m: a = 19.878 Å, b = 3.903 Å, c = 14.875 Å and β = 126.63° (Zhao et al., Inorganic Chemistry, 2010; COD 4316011). The relaxed volume is 3.0% smaller. The relaxed crystal is less symmetric than the measured one: its cell's shape differs by strains of up to 0.8%, and its atoms are displaced by up to 0.23 Å."], "notes_on_the_results": {"notes": ["Relaxed Sm₂Mn₃Sb₄S₁₂: space group P-1, 21 atoms in the primitive cell, 21.39 Å³ per atom, 4.94 g/cm³", "The crystal began in space group C2/m with 21 atoms in the primitive cell, and lost some of that symmetry.", "Neighbours: Sm has 8 S at 2.87 to 2.95 Å. Mn1 has 6 S (2 at 2.41, 2 at 2.63 and 2 at 2.66 Å) [MnS₆ octahedron, uneven bonds, angles 86 to 94°]. Mn2 has 6 S (5 at 2.42 to 2.65 and 1 at 3.03 Å) [MnS₆ octahedron, uneven bonds, angles 81 to 101°]. Sb1 has 6 S at 2.55 to 3.08 Å [1 more S at 3.49 Å]. Sb2 has 5 S at 2.49 to 2.95 Å [1 more S at 3.54 Å]. S1 has 3 Sb (1 at 2.58, 1 at 2.65 and 1 at 3.08 Å) and 1 Sm at 2.92 Å. S2 has 2 Mn at 2.41 and 2.45 Å and 2 Sb at 2.67 Å. S3 has 3 Mn (1 at 2.42, 1 at 2.43 and 1 at 2.57 Å) and 2 Sb at 2.87 and 2.95 Å. S4 has 2 Sb at 2.84 and 2.85 Å and 3 Sm (2 at 2.87 and 1 at 2.93 Å). S5 has 1 Sb at 2.55 Å, 2 Mn at 2.63 and 2.66 Å and 2 Sm at 2.91 and 2.93 Å. S6 has 1 Sb at 2.49 Å, 2 Mn at 2.65 and 3.03 Å and 2 Sm at 2.92 and 2.95 Å. The shortest Mn–Mn distance is 3.14 Å, Sb–Sb 3.49 Å, Mn–Sb 3.78 Å, Sm–Sm 3.85 Å, Sm–Mn 3.89 Å and Sm–Sb 3.97 Å.", "Formation energy: −0.858 eV per atom, from rhombohedral Sm (space group R-3m), antiferromagnetic γ-Mn (space group I4/mmm, not its usual form), rhombohedral Sb (space group R-3m) and orthorhombic S₈ (space group Fddd).", "Holding 4f in the core can leave false steps in formation energy against La and Lu, which keep it in the valence. We haven't measured them in optB86b-vdW. A frozen 4f shell overstates the lanthanides' contraction. In our r²SCAN tests against measured cells, insulators' volumes were typically 2% too large with Pr or Nd and 1 to 2% too small with Dy to Tm, against 0.5% too large with Y, La or Lu. Sm's empty 4f level may really lie below the conduction band, and narrow the gap.", "Magnetism: antiferromagnetic, with no net moment. Spins are opposed in all of the Mn2–Mn2 pairs at 3.14 Å and in none at 3.55 Å. The spins form alternating (102) layers, 2.9 Å apart. The pairs that S bridges at over 140° are Mn–S–Mn at 4.56 Å (140°), all opposed. The moments within atomic spheres, whose radii are about 0.4 of each atom's shortest bond and so grow with it, are Mn1 ±4.02, Mn2 ±3.95 μB. Sm's 4f moment is left out, since its 4f electrons are held in the core.", "This is the lowest state found from 16 collinear starts. On one structure from earlier in the search, far from the final one, rougher runs with fewer k-points give the states these energies in meV per Mn, by the share of pairs that are opposed: this order (half of Mn2–Mn2 at 3.33 Å and all of Mn1–Mn2 at 4.56 Å), −96; half of Mn2–Mn2 at 3.33 Å and none of Mn1–Mn2 at 4.56 Å, −70; all of Mn2–Mn2 at 3.33 Å and half of Mn1–Mn2 at 4.56 Å, −70; parallel, 0. With each relaxed and with the full k-points, this state lies 79 meV per Mn below parallel spins. The list leaves out further states, from −38 up.", "Band gap (optB86b-vdW): 0.72 eV, indirect. The least direct gap is 0.89 eV. That is in the zone of the magnetic cell, which is twice as large as the crystal's primitive cell and folds its bands."]}, "run_times": {"this_calculation": ["The learned potential PET-OMat, first guess at the structure, which DFT may not use (21 atoms): 16 s on 4 vCPUs (AMD EPYC).", "VASP, optB86b-vdW single point, 24 runs (spin-polarised): from 1.9 min (21 atoms, 12 k-points, light settings) to 43 min (42 atoms, 40 k-points, light settings) on 32 vCPUs, summing to 5.4 h.", "The learned potential PET-OMat, finite-difference Hessian to precondition DFT's relaxation, 3 runs: from 10 s (21 atoms) to 17 s (42 atoms) on 4 vCPUs, summing to 37 s.", "VASP, optB86b-vdW relaxation, 3 runs (spin-polarised): from 13 min (21 atoms, 54 k-points, 3 steps) to 69 min (42 atoms, 12 k-points, 7 steps) on 32 vCPUs (AMD EPYC), summing to 95 min.", "VASP, optB86b-vdW single point with band energies (42 atoms, 24 k-points, bands at 231 k-points, spin-polarised): 7.5 h on 32 vCPUs (AMD EPYC).", "Together these used 463 vCPU-hours."]}}